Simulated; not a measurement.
{"formula": "RbCuF3", "space_group": "I4/mcm", "property": "effective masses", "method": {"name": "r²SCAN without spin–orbit coupling or phonons, as the bare bands' conductivity masses, averaged over each edge's carriers at 300 K", "program": "The DFT code and BoltzTraP2 26.3.1", "known_error": "We have no test on magnets or on bands as narrow as its electrons' and holes', whose masses depend strongly on the functional, and whose real carriers often hop as small polarons."}, "notes": ["A carrier's mass is the harmonic mean over directions.", "The distance to the next band is the least at one k-point, among the states within 0.1 eV of the edge.", "The moments are held in their order, which a real crystal may have lost at 300 K. Another order, even of nearly the same energy, can halve or double a heavy mass.", "The remaining notes are on the crystal's structure and ground state.", "r²SCAN can choose the wrong magnetic order, or give one to a crystal that really has none."], "caution": "Some of these results are doubtful; see the notes after them.", "structure": {"cell": {"a": 6.012, "c": 7.861}, "sites": [["Rb", "4a", 0, 0, 0.25], ["Cu", "4d", 0, 0.5, 0], ["F", "4b", 0, 0.5, 0.25], ["F", "8h", 0.2206, 0.7206, 0]], "relaxed_in": "r²SCAN", "starting_structure": "a calculated one from the Materials Project"}, "values": {"electron_mass_mₑ": 3.4, "electron_masses_by_direction_mₑ": {"in the ab plane": 9.6, "along c": 1.5}, "electron_density_of_states_mass_mₑ": 6.0, "effective_density_of_conduction_states_at_300_K_per_cm3": 3.7e+20, "distance_to_the_next_conduction_band_of_its_spin_eV": 0.04, "hole_mass_mₑ": 5.7, "hole_masses_by_direction_mₑ": {"in the ab plane": 5.9, "along c": 5.3}, "hole_density_of_states_mass_mₑ": 12, "effective_density_of_valence_states_at_300_K_per_cm3": 1e+21, "distance_to_the_next_valence_band_of_its_spin_eV": 0.0}, "ground_state": {"method": "r²SCAN", "program": "dft", "energy_above_hull_meV_per_atom": 0, "magnetic_order": "antiferromagnetic"}, "notes_on_the_results": {"notes": ["The gap of these bands, 1.54 eV, is well under HSE06's, 4.63, but HSE06 can overstate the gaps of such compounds, so either may be the nearer.", "The magnetic cell is twice as large as the crystal's primitive cell. That folds the bands, so the next band can be the same one, brought from another wavevector.", "The remaining notes are on the crystal's structure and ground state.", "Without a U, the gap in r²SCAN of a compound with moments on an open d shell can be several times too narrow."]}, "run_times": {"this_property": ["r²SCAN single point with band energies, 6 runs (20 atoms, 150 k-points, spin-polarised): from 14 s (bands at 30 k-points) to 50 s (bands at 320 k-points) on 16 vCPUs, summing to 2.9 min.", "BoltzTraP2, band interpolation and Boltzmann transport (20 atoms, 12 bands, 562 irreducible k-points): 12 s on 4 vCPUs (Intel Xeon).", "Together these used 48 vCPU-minutes."]}}